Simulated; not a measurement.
{"material": "LaAl₀.₂₅Y₀.₇₅O₃/La₀.₅Bi₀.₅InO₃ on La₀.₅Bi₀.₅InO₃(001)", "family": "junctions of perovskite oxides", "design": {"substrate": "La0.5Bi0.5InO3", "face": "001", "first": "LaAl0.25Y0.75O3", "second": "La0.5Bi0.5InO3"}, "junction": "LaAl₀.₂₅Y₀.₇₅O₃/La₀.₅Bi₀.₅InO₃ on La₀.₅Bi₀.₅InO₃(001)", "structure": "perovskite", "substrate": "La₀.₅Bi₀.₅InO₃", "face": "(001)", "method": {"program": "dft", "version": "0.2.0 for most permittivities and relaxations of superlattices", "settings": "PAW at 520 eV. Each layer is relaxed in r²SCAN as a strained bulk crystal. Its band edges are those of a dielectric-dependent hybrid, which is PBE0 with its share of exact exchange set once to the inverse of the layer's electronic permittivity in r²SCAN. r²SCAN adds the shifts from a finer k-mesh and from spin–orbit coupling. The potentials at the atoms of an r²SCAN superlattice line up the two layers, whose middles are held while the interfaces relax, and the barriers are the mean of its two interfaces'."}, "check_against_measurements": {"summary": "The barrier for holes was compared with five measured junctions (Schafranek et al., 2011; Treske et al., 2015; Baniecki et al., 2017; Kim et al., 2019; Hoffmann et al., 2026), which are too few for a verdict. Two of the five are photoemission values that their authors think 0.3 and 0.4 eV too small, and two more junctions were left out since laboratories disagree. Its mean error was 0.58 eV in a value, more than the measured values' mean size of 0.34 eV, and 0.43 eV in a change between two junctions, which beats predicting no change (0.73 eV) only through one of the five. Two barriers calculated as 1.1 eV were measured as 0.16 and 0.30 eV, and one calculated as −0.54 eV as 0.15 eV. HSE06, which hadn't been chosen beforehand, did better on the same five, with 0.37 eV in a value and 0.16 eV in a change. The barrier for electrons did worse than predicting no change, with a mean error of 1.2 eV on six junctions, whose values were derived from valence offsets and gaps, or from tunnelling fits that their authors call underestimates (Kim et al., 2017 and 2019; Cho et al., 2021). Alloys and the gaps are unchecked.", "properties": {"barrier for holes": {"bar": "missed, with too few cases, an error in a change of 0.43 eV, against a bar of 0.35 and 0.73 for predicting no change, and an error in a value of 0.58 eV, against a bar of 0.17", "least_change_taken_as_resolved": "0.75 eV"}}, "failed": {"barrier for electrons": "an error in a change of 0.83 eV, against a bar of 0.13 and 0.27 for predicting no change"}}, "warnings": "An alloy is one small ordered cell, the interfaces are undoped, and the atoms don't vibrate. Whether a layer could be grown, or would relax its strain, separate or take another structure, is untested. Each bulk layer keeps a centre of inversion, so a ferroelectric is calculated unpolarised. The superlattice's free planes can polarise. In five junctions with a titanate, barring their moves in the plane changed the r²SCAN line-up by up to 0.05 eV. Relaxed in the DFT code's r²SCAN, eleven alloys' lattice constants lay from 0.1% below to 0.8% above the interpolated ones, so an alloy's strains can be out by that much. Two B cations in equal amounts are in rock-salt order, whose gap may be far from a random alloy's. The layers share an AO plane at one interface and a BO₂ plane at the other, and the barriers are the mean of the two. Those planes leave no charge even where the cations' valences differ, so any electron gas is left out.", "definitions": "The barrier for electrons is the second layer's conduction edge less the first's, and that for holes is the first's valence edge less the second's. Of the four methods, the last is the result, and the only one that the check against measurements speaks of. The substrate only sets the lattice in the plane. Strain is positive under tension, against a lattice that in an alloy is interpolated linearly between calculated ones.", "barriers_from_the_first_layer_into_the_second_eV": {"r²SCAN": {"electrons": -0.947, "holes": -0.231}, "HSE06": {"electrons": -1.281, "holes": -0.435}, "dielectric-dependent hybrid": {"electrons": -1.415, "holes": -0.618}, "that hybrid with spin–orbit coupling": {"electrons": -2.008, "holes": -0.609}}, "calculated_alignment": "straddling (type I)", "layers": [{"material": "LaAl₀.₂₅Y₀.₇₅O₃", "is_an_ordered_model_of_an_alloy": true, "strains_along_the_cell_vectors_in_the_plane_percent": [-0.45, -0.45], "principal_strains_in_the_plane_percent": [-0.45, -0.45], "strain_along_the_growth_percent": 1.89, "mean_bonds_A": {"Al–O": 1.996, "Y–O": 2.242}, "mean_B_O_B_angles_degrees": {"in the plane": 144.6, "across the plane": 143.3}, "electronic_permittivity_r2scan": 4.29, "share_of_exact_exchange": 0.233, "orbitals_of_the_edges_r2scan": {"valence": {"O 2p": 0.931, "Y 4d": 0.006, "La 5p": 0.017, "La 5d": 0.022, "La 4f": 0.016}, "conduction": {"O 2s": 0.009, "O 2p": 0.06, "Al 3p": 0.006, "Y 4d": 0.28, "La 5d": 0.25, "La 4f": 0.394}}, "gap_eV": {"r²SCAN": 4.749, "HSE06": 6.008, "dielectric-dependent hybrid": 6.603, "that hybrid with spin–orbit coupling": 6.605}, "structure_before_relaxing_A": {"symbols": ["O", "O", "O", "O", "O", "O", "O", "O", "O", "O", "O", "O", "Al", "Y", "Y", "Y", "La", "La", "La", "La"], "cell": [[5.815, 0.0, 0.0], [0.0, 5.815, 0.0], [0.0, 0.0, 8.282139]], "positions": [[1.308375, 1.599125, -0.207064], [4.215875, 1.308375, 0.207064], [1.599125, 4.506625, -0.207064], [4.506625, 4.215875, 0.207064], [0.290735, 0.0, 2.070535], [2.616765, 2.9075, 2.070535], [1.308375, 1.599125, 4.348134], [4.215875, 1.308375, 3.934006], [1.599125, 4.506625, 4.348134], [4.506625, 4.215875, 3.934006], [-0.290735, 0.0, 6.211605], [3.198235, 2.9075, 6.211605], [0.0, 0.0, 0.0], [2.9075, 2.9075, 0.0], [0.0, 0.0, 4.14107], [2.9075, 2.9075, 4.14107], [2.9075, 0.0, 2.070535], [0.0, 2.9075, 2.070535], [2.9075, 0.0, 6.211605], [0.0, 2.9075, 6.211605]]}, "structure_after_relaxing_A": {"symbols": ["O", "O", "O", "O", "O", "O", "O", "O", "O", "O", "O", "O", "Al", "Y", "Y", "Y", "La", "La", "La", "La"], "cell": [[5.815, 0.0, 0.0], [0.0, 5.815, 0.0], [0.051216, -0.075545, 8.415917]], "positions": [[1.169319, 1.507987, 7.99504], [4.272733, 1.129819, 0.417937], [1.593483, 4.609636, 7.99798], [4.696898, 4.231468, 0.420878], [0.641107, 0.206845, 1.933219], [2.243891, 3.152443, 2.090241], [1.139755, 1.750028, 4.822478], [4.050442, 1.079865, 3.555144], [1.815774, 4.659589, 4.860773], [4.726461, 3.989426, 3.593439], [5.225109, -0.282391, 6.482698], [3.622325, 2.587012, 6.325676], [-0.0, -0.0, -0.0], [2.9075, 2.9075, 0.0], [0.025608, -0.037773, 4.207959], [2.933108, 2.869727, 4.207959], [3.010265, -0.242053, 1.978384], [-0.056674, 2.615393, 1.976124], [2.855951, 0.166508, 6.437533], [0.10789, 3.124061, 6.439794]]}}, {"material": "La₀.₅Bi₀.₅InO₃", "is_an_ordered_model_of_an_alloy": true, "strains_along_the_cell_vectors_in_the_plane_percent": [0.0, 0.0], "principal_strains_in_the_plane_percent": [0.0, 0.0], "strain_along_the_growth_percent": 0.21, "mean_bonds_A": {"In–O": 2.177}, "mean_B_O_B_angles_degrees": {"in the plane": 142.4, "across the plane": 140.9}, "electronic_permittivity_r2scan": 5.13, "share_of_exact_exchange": 0.195, "orbitals_of_the_edges_r2scan": {"valence": {"O 2s": 0.005, "O 2p": 0.831, "In 5p": 0.005, "La 5d": 0.011, "Bi 6s": 0.131}, "conduction": {"O 2s": 0.149, "O 2p": 0.158, "In 5s": 0.343, "In 5p": 0.016, "La 6s": 0.065, "La 5d": 0.041, "La 4f": 0.01, "Bi 6s": 0.038, "Bi 6p": 0.175}}, "gap_eV": {"r²SCAN": 3.571, "HSE06": 4.292, "dielectric-dependent hybrid": 4.57, "that hybrid with spin–orbit coupling": 3.988}, "structure_before_relaxing_A": {"symbols": ["O", "O", "O", "O", "O", "O", "O", "O", "O", "O", "O", "O", "In", "In", "In", "In", "La", "Bi", "La", "Bi"], "cell": [[5.815, 0.0, 0.0], [0.0, 5.815, 0.0], [0.0, 0.0, 8.224]], "positions": [[1.308375, 1.599125, -0.205591], [4.215875, 1.308375, 0.205591], [1.599125, 4.506625, -0.205591], [4.506625, 4.215875, 0.205591], [0.290762, 0.0, 2.056], [2.616738, 2.9075, 2.056], [1.308375, 1.599125, 4.317591], [4.215875, 1.308375, 3.906409], [1.599125, 4.506625, 4.317591], [4.506625, 4.215875, 3.906409], [-0.290762, 0.0, 6.168], [3.198262, 2.9075, 6.168], [0.0, 0.0, 0.0], [2.9075, 2.9075, 0.0], [0.0, 0.0, 4.112], [2.9075, 2.9075, 4.112], [2.9075, 0.0, 2.056], [0.0, 2.9075, 2.056], [2.9075, 0.0, 6.168], [0.0, 2.9075, 6.168]]}, "structure_after_relaxing_A": {"symbols": ["O", "O", "O", "O", "O", "O", "O", "O", "O", "O", "O", "O", "In", "In", "In", "In", "La", "Bi", "La", "Bi"], "cell": [[5.815, 0.0, 0.0], [0.0, 5.815, 0.0], [0.0, 0.0, 8.241148]], "positions": [[1.110898, 1.789255, 7.683398], [3.969999, 1.095402, 0.403757], [1.845001, 4.719598, 7.837391], [4.704102, 4.025745, 0.55775], [0.629861, 0.248592, 2.060287], [2.156047, 3.13863, 2.060287], [1.110898, 1.789255, 4.678323], [3.969999, 1.095402, 3.716817], [1.845001, 4.719598, 4.524331], [4.704102, 4.025745, 3.562824], [5.185139, -0.248592, 6.180861], [3.658953, 2.67637, 6.180861], [0.0, -0.0, -0.0], [2.9075, 2.9075, -0.0], [0.0, -0.0, 4.120574], [2.9075, 2.9075, 4.120574], [2.945157, -0.261084, 2.060287], [-0.07226, 2.701823, 2.060287], [2.869843, 0.261084, 6.180861], [0.07226, 3.113177, 6.180861]]}}], "superlattice": {"thicknesses_A": {"La₀.₅Bi₀.₅InO₃": 22.7, "LaAl₀.₂₅Y₀.₇₅O₃": 27.4}, "atoms_held": [1, 3, 6, 8, 11, 14, 17, 20, 23, 26, 29, 31, 34, 36, 39, 42, 45, 48, 51, 53, 56, 59, 63, 66, 70, 73, 76, 79, 82, 85, 89, 92, 95, 98, 102, 105, 108, 111, 115, 118], "structure_before_relaxing_A": {"symbols": ["O", "O", "O", "O", "O", "O", "O", "O", "O", "O", "O", "O", "O", "O", "O", "O", "O", "O", "O", "O", "O", "O", "O", "O", "O", "O", "O", "O", "O", "O", "O", "O", "O", "In", "In", "In", "In", "In", "In", "In", "In", "In", "In", "In", "La", "La", "La", "Bi", "Bi", "Bi", "La", "La", "Bi", "Bi", "Bi", "O", "O", "O", "O", "O", "O", "O", "O", "O", "O", "O", "O", "O", "O", "O", "O", "O", "O", "O", "O", "O", "O", "O", "O", "O", "O", "O", "O", "O", "O", "O", "O", "O", "O", "O", "O", "O", "O", "O", "Al", "Al", "Al", "Y", "Y", "Y", "Y", "Y", "Y", "Y", "Y", "Y", "Y", "La", "La", "La", "La", "La", "La", "La", "La", "La", "La", "La", "La", "La"], "cell": [[5.815, 0.0, 0.0], [0.0, 5.815, 0.0], [0.166452, -0.245521, 50.014887]], "positions": [[1.27735, 1.543734, 49.457137], [1.110898, 1.789255, 7.683398], [1.110898, 1.789255, 15.924546], [3.969999, 1.095402, 8.644905], [3.969999, 1.095402, 16.886053], [2.011453, 4.474077, 49.61113], [1.845001, 4.719598, 7.837391], [1.845001, 4.719598, 16.078539], [4.704102, 4.025745, 8.798898], [4.704102, 4.025745, 17.040046], [0.629861, 0.248592, 2.060287], [0.629861, 0.248592, 10.301435], [0.629861, 0.248592, 18.542583], [2.156047, 3.13863, 2.060287], [2.156047, 3.13863, 10.301435], [2.156047, 3.13863, 18.542583], [1.110898, 1.789255, 4.678323], [1.110898, 1.789255, 12.919471], [1.110898, 1.789255, 21.160619], [3.969999, 1.095402, 3.716817], [3.969999, 1.095402, 11.957965], [3.969999, 1.095402, 20.199113], [1.845001, 4.719598, 4.524331], [1.845001, 4.719598, 12.765479], [1.845001, 4.719598, 21.006627], [4.704102, 4.025745, 3.562824], [4.704102, 4.025745, 11.803972], [4.704102, 4.025745, 20.04512], [5.185139, 5.566408, 6.180861], [5.185139, 5.566408, 14.422009], [3.658953, 2.67637, 6.180861], [3.658953, 2.67637, 14.422009], [3.658953, 2.67637, 22.663157], [0.0, 0.0, 0.0], [5.815, 0.0, 8.241148], [5.815, 0.0, 16.482296], [2.9075, 2.9075, 8.241148], [2.9075, 2.9075, 16.482296], [5.815, 0.0, 4.120574], [5.815, 0.0, 12.361722], [5.815, 0.0, 20.60287], [2.9075, 2.9075, 4.120574], [2.9075, 2.9075, 12.361722], [2.9075, 2.9075, 20.60287], [2.945157, 5.553916, 2.060287], [2.945157, 5.553916, 10.301435], [2.945157, 5.553916, 18.542583], [5.74274, 2.701823, 2.060287], [5.74274, 2.701823, 10.301435], [5.74274, 2.701823, 18.542583], [2.869843, 0.261084, 6.180861], [2.869843, 0.261084, 14.422009], [0.07226, 3.113177, 6.180861], [0.07226, 3.113177, 14.422009], [5.88726, 3.113177, 22.663157], [1.130907, 1.564646, 24.346259], [1.182123, 1.489101, 32.762176], [1.233339, 1.413556, 41.178093], [4.285537, 1.110933, 25.185073], [4.336753, 1.035388, 33.60099], [4.387969, 0.959843, 42.016907], [4.272733, 1.129819, 0.417937], [1.555071, 4.666295, 24.349199], [1.606287, 4.59075, 32.765116], [1.657503, 4.515205, 41.181033], [4.709702, 4.212582, 25.188014], [4.760918, 4.137037, 33.603931], [4.812134, 4.061492, 42.019848], [4.696898, 4.231468, 0.420878], [0.653911, 0.187959, 26.700355], [0.705127, 0.112414, 35.116272], [0.756343, 0.036869, 43.532189], [2.256695, 3.133557, 26.857377], [2.307911, 3.058012, 35.273294], [2.359127, 2.982467, 43.689211], [1.152559, 1.731142, 29.589614], [1.203775, 1.655597, 38.005531], [1.254991, 1.580052, 46.421448], [4.063246, 1.060979, 28.32228], [4.114462, 0.985434, 36.738197], [4.165678, 0.909889, 45.154114], [1.828578, 4.640703, 29.627909], [1.879794, 4.565158, 38.043826], [1.93101, 4.489613, 46.459743], [4.739265, 3.97054, 28.360575], [4.790481, 3.894995, 36.776492], [4.841697, 3.81945, 45.192409], [5.186697, 5.589268, 22.833917], [5.237913, 5.513723, 31.249834], [5.289129, 5.438178, 39.665751], [5.340345, 5.362633, 48.081668], [3.635129, 2.568126, 31.092812], [3.686345, 2.492581, 39.508729], [3.737561, 2.417036, 47.924646], [5.827804, -0.018886, 24.767136], [5.87902, -0.094431, 33.183053], [5.930236, -0.169976, 41.59897], [2.920304, 2.888614, 24.767136], [2.97152, 2.813069, 33.183053], [3.022736, 2.737524, 41.59897], [2.9075, 2.9075, -0.0], [5.853412, -0.056659, 28.975095], [5.904628, -0.132204, 37.391012], [5.955844, -0.207749, 45.806929], [2.945912, 2.850841, 28.975095], [2.997128, 2.775296, 37.391012], [3.048344, 2.699751, 45.806929], [3.023069, 5.554061, 26.74552], [3.074285, 5.478516, 35.161437], [3.125501, 5.402971, 43.577354], [5.77113, 2.596507, 26.74326], [5.822346, 2.520962, 35.159177], [5.873562, 2.445417, 43.575094], [2.817539, 0.223167, 22.788752], [2.868755, 0.147622, 31.204669], [2.919971, 0.072077, 39.620586], [2.971187, -0.003468, 48.036503], [0.120694, 3.105175, 31.20693], [0.17191, 3.02963, 39.622847], [0.223126, 2.954085, 48.038764]]}, "structure_after_relaxing_A": {"symbols": ["O", "O", "O", "O", "O", "O", "O", "O", "O", "O", "O", "O", "O", "O", "O", "O", "O", "O", "O", "O", "O", "O", "O", "O", "O", "O", "O", "O", "O", "O", "O", "O", "O", "In", "In", "In", "In", "In", "In", "In", "In", "In", "In", "In", "La", "La", "La", "Bi", "Bi", "Bi", "La", "La", "Bi", "Bi", "Bi", "O", "O", "O", "O", "O", "O", "O", "O", "O", "O", "O", "O", "O", "O", "O", "O", "O", "O", "O", "O", "O", "O", "O", "O", "O", "O", "O", "O", "O", "O", "O", "O", "O", "O", "O", "O", "O", "O", "O", "Al", "Al", "Al", "Y", "Y", "Y", "Y", "Y", "Y", "Y", "Y", "Y", "Y", "La", "La", "La", "La", "La", "La", "La", "La", "La", "La", "La", "La", "La"], "cell": [[5.815, 0.0, 0.0], [0.0, 5.815, 0.0], [0.166452, -0.245521, 50.014887]], "positions": [[1.278815, 1.46949, 49.475291], [1.110898, 1.789255, 7.683398], [1.114312, 1.785376, 15.924336], [3.969999, 1.095402, 8.644905], [3.970341, 1.096857, 16.904847], [1.853908, 4.412279, 49.500447], [1.845001, 4.719598, 7.837391], [1.844796, 4.719049, 16.087571], [4.704102, 4.025745, 8.798898], [4.703172, 4.025222, 17.064673], [0.630072, 0.241342, 2.096752], [0.629861, 0.248592, 10.301435], [0.62457, 0.251388, 18.57952], [2.14268, 3.172325, 2.134771], [2.156047, 3.13863, 10.301435], [2.152473, 3.131984, 18.556494], [1.096138, 1.807354, 4.69512], [1.110898, 1.789255, 12.919471], [1.11547, 1.78578, 21.217144], [3.946423, 1.097093, 3.778823], [3.969999, 1.095402, 11.957965], [3.962461, 1.059592, 20.246147], [1.828774, 4.728338, 4.578367], [1.845001, 4.719598, 12.765479], [1.850731, 4.715909, 21.031143], [4.693592, 4.039033, 3.596324], [4.704102, 4.025745, 11.803972], [4.702733, 4.028099, 20.090374], [5.178547, 5.56641, 6.196129], [5.185139, 5.566408, 14.422009], [3.660111, 2.690565, 6.201849], [3.658953, 2.67637, 14.422009], [3.632355, 2.674289, 22.629699], [-0.04856, 0.013779, 0.004306], [5.815, 0.0, 8.241148], [5.816363, 0.00156, 16.502948], [2.9075, 2.9075, 8.241148], [2.908153, 2.90673, 16.489478], [5.810014, 0.013175, 4.147721], [5.815, 0.0, 12.361722], [5.817484, 0.001274, 20.679879], [2.900742, 2.923503, 4.170084], [2.9075, 2.9075, 12.361722], [2.893239, 2.885865, 20.605644], [2.928424, 5.573554, 2.145772], [2.945157, 5.553916, 10.301435], [2.942964, 5.551617, 18.565499], [5.763845, 2.719791, 2.121836], [5.74274, 2.701823, 10.301435], [5.738116, 2.704853, 18.579984], [2.872589, 0.274661, 6.20547], [2.869843, 0.261084, 14.422009], [0.07507, 3.133523, 6.202277], [0.07226, 3.113177, 14.422009], [5.856646, 3.106451, 22.761138], [1.039385, 1.649601, 24.274107], [1.182123, 1.489101, 32.762176], [1.228066, 1.41122, 41.162974], [4.240789, 1.109581, 25.116196], [4.336753, 1.035388, 33.60099], [4.373999, 0.948021, 41.9859], [3.929481, 0.989624, 0.441966], [1.624036, 4.755419, 24.326982], [1.606287, 4.59075, 32.765116], [1.655825, 4.5087, 41.165493], [4.71573, 4.219528, 25.134861], [4.760918, 4.137037, 33.603931], [4.805073, 4.050362, 41.984974], [4.773308, 3.983566, 0.572329], [0.651466, 0.217877, 26.637853], [0.705127, 0.112414, 35.116272], [0.7385, 0.018347, 43.476639], [2.245449, 3.129615, 26.808576], [2.307911, 3.058012, 35.273294], [2.345021, 2.972614, 43.665148], [1.1645, 1.721398, 29.588973], [1.203775, 1.655597, 38.005531], [1.271722, 1.535507, 46.358916], [4.081912, 1.094624, 28.264432], [4.114462, 0.985434, 36.738197], [4.15527, 0.909139, 45.097565], [1.809238, 4.636108, 29.61472], [1.879794, 4.565158, 38.043826], [1.880441, 4.446896, 46.39825], [4.711979, 4.003058, 28.299675], [4.790481, 3.894995, 36.776492], [4.814266, 3.815059, 45.099932], [5.237146, 5.601223, 22.810778], [5.228245, 5.512507, 31.229302], [5.289129, 5.438178, 39.665751], [5.226936, 5.2776, 47.906409], [3.631449, 2.57441, 31.075675], [3.686345, 2.492581, 39.508729], [3.767396, 2.399277, 47.907943], [5.834686, -0.019339, 24.704602], [5.87902, -0.094431, 33.183053], [5.921377, -0.177832, 41.573512], [2.894407, 2.918719, 24.713492], [2.97152, 2.813069, 33.183053], [3.018597, 2.730543, 41.583846], [2.905266, 2.891435, 0.0012], [5.847288, -0.047154, 28.944536], [5.904628, -0.132204, 37.391012], [5.936261, -0.226187, 45.713772], [2.938911, 2.859507, 28.943484], [2.997128, 2.775296, 37.391012], [3.058618, 2.696882, 45.775867], [3.027333, 5.564717, 26.694015], [3.074285, 5.478516, 35.161437], [3.111068, 5.390432, 43.53707], [5.744056, 2.600419, 26.686629], [5.822346, 2.520962, 35.159177], [5.871873, 2.435706, 43.526476], [2.885999, 0.210334, 22.672985], [2.854596, 0.151389, 31.191361], [2.919971, 0.072077, 39.620586], [2.931693, 0.026369, 47.947773], [0.120466, 3.10791, 31.199017], [0.17191, 3.02963, 39.622847], [0.251359, 2.959847, 47.935819]]}}, "run_times": ["r²SCAN relaxation of a strained layer in the DFT code, 4 runs (20 atoms): 72 to 88 s each on 16 vCPUs (AMD EPYC, Intel Xeon).", "r²SCAN bands and permittivity of a strained layer in the DFT code, 2 runs (20 atoms): 84 to 193 s each on 16 vCPUs (AMD EPYC, Intel Xeon).", "r²SCAN, HSE06, dielectric-dependent hybrid and spin–orbit levels of a strained layer in the DFT code, 2 runs (20 atoms): 158 to 185 s each on 16 vCPUs (AMD EPYC).", "r²SCAN relaxation of the superlattice (120 atoms): 183 s on 16 vCPUs (AMD EPYC)."]}